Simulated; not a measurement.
{"formula": "FeCoNiGa", "space_group": "F-43m", "property": "relaxed structure and formation energy", "method": {"name": "r²SCAN", "program": "dft", "known_error": "On magnetic metals in our tests, it missed measured formation enthalpies by 0.08 eV per atom and volumes by 2% on average. Its competing phases and elements may have used any of our builds. Put on one zero, their energies agreed within 0.13 meV per atom in nine of ten, but about one magnetic run in fifty ended in another state."}, "notes": ["A learned potential took the relaxation's first steps, and DFT finished it. No distortion of lower symmetry was looked for, except any that an order of spins or orbitals brings, so the crystal may be unstable against one.", "The hull is built from a list of measured and predicted phases of these elements, in the same method. Most of those were relaxed by a learned potential and then loosely by DFT, which in a few left the potential's cell as it was.", "In our tests the cohesive energies of 22 transition metals missed by 0.4 eV per atom on average, and a compound carries its elements' errors in proportion.", "The states at the Fermi level are averaged over about 0.1 eV.", "Our list of phases has no other structure of this formula, so none was compared.", "r²SCAN puts the magnetic metals Cr, Fe and Co too low in energy beside many of their compounds, so one that has been made can seem unstable, most of all where that element is among its competing phases. In our tests, the formation energies of CoSb, Co₂P, Zr₂Co, HfCo₂, FeGe, FeSi and Cr₃Si lay about 0.1 to 0.2 eV per atom above measured ones, but those of Pt's alloys with Cr or Fe (CrPt₃, FePt, FePt₃ and Fe₃Pt) lay about as far below.", "r²SCAN can give a metal moments that are too large, or that the real one lacks, and can choose the wrong order."], "values": {"formation_energy_eV_per_atom": -0.256, "energy_above_hull_meV_per_atom": 54, "cohesive_energy_eV_per_atom": 4.48, "band_gap_eV": 0.0, "states_at_fermi_level_per_eV_per_atom": 0.45, "unenhanced_sommerfeld_coefficient_mJ_per_K2_per_mol_of_atoms": 1.06, "density_g_per_cm3": 8.6, "volume_Å3_per_atom": 11.74, "magnetic_order": "ferromagnetic", "kind_of_order_is_decided_in_this_method": true, "net_moment_μB_per_formula_unit": 5.4, "dimensions_of_bonding": 3, "is_polar": false, "nearest_neighbours_Å": {"Co–Ga": 2.48, "Fe–Co": 2.48, "Fe–Ni": 2.48}, "neighbours": {"Fe": "4 Co at 2.48 Å, 4 Ni at 2.48 Å and 6 Ga at 2.86 Å", "Co": "4 Fe at 2.48 Å, 4 Ga at 2.48 Å and 6 Ni at 2.86 Å", "Ni": "4 Fe at 2.48 Å, 4 Ga at 2.48 Å and 6 Co at 2.86 Å", "Ga": "4 Co at 2.48 Å, 4 Ni at 2.48 Å and 6 Fe at 2.86 Å"}, "lowest_mixture_of_other_formulas": [{"formula": "FeCo", "space_group": "Pm-3m", "share_of_atoms": 0.5, "formation_energy_eV_per_atom": -0.219, "structure_is_from": "the Materials Project"}, {"formula": "NiGa", "space_group": "P6/mmm", "share_of_atoms": 0.5, "formation_energy_eV_per_atom": -0.402, "structure_is_by_analogy": true}], "energy_above_that_mixture_meV_per_atom": 54}, "structure": {"cell": {"a": 5.727}, "sites": [["Fe", "4a", 0, 0, 0], ["Co", "4c", 0.25, 0.25, 0.25], ["Ni", "4d", 0.75, 0.75, 0.75], ["Ga", "4b", 0.5, 0.5, 0.5]], "relaxed_in": "r²SCAN", "before_relaxation": {"source": "a calculated one from the Open Quantum Materials Database", "space_group": "F-43m", "cell": {"a": 5.738}, "sites": [["Fe", "4a", 0, 0, 0], ["Co", "4c", 0.25, 0.25, 0.25], ["Ni", "4d", 0.75, 0.75, 0.75], ["Ga", "4b", 0.5, 0.5, 0.5]]}}, "notes_on_the_results": {"notes": ["The formation energy is relative to ferromagnetic bcc Fe, ferromagnetic fcc Co (lower in r²SCAN than its usual form), ferromagnetic fcc Ni and α-Ga.", "The NiGa in the mixture lies 41 meV per atom below a measured form, which is in space group Pm-3m (COD 1523760)."]}, "run_times": {"relaxation_and_ground_state": ["The learned potential PET-OMat, first guess at the structure, which DFT may not use (4 atoms): 8 s on 4 vCPUs (AMD EPYC).", "r²SCAN single point, 12 runs: from 6 s (4 atoms, 1,024 k-points, light settings) to 42 s (8 atoms, 864 k-points, spin-polarised) on 4 vCPUs (Intel Xeon), summing to 4.2 min.", "r²SCAN single point (16 atoms, 256 k-points, spin-polarised, light settings): 21 s on 16 vCPUs (Intel Xeon).", "r²SCAN relaxation (4 atoms, 9×9×9 k-mesh, spin-polarised, 5 steps): 11 s on 4 vCPUs (Intel Xeon).", "r²SCAN relaxation, 3 runs (spin-polarised): from 11 s (4 atoms, 17×17×17 k-mesh, 4 steps) to 20 s (8 atoms, 392 k-points, 6 steps) on 16 vCPUs (Intel Xeon), summing to 43 s.", "r²SCAN single point with band energies, 2 runs (4 atoms, 17×17×17 k-mesh, spin-polarised): 22 s (bands at 5 k-points) and 25 s (bands at 145 k-points) on 4 vCPUs (Intel Xeon).", "Together these used 38 vCPU-minutes."]}}